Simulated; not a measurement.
{"formula": "AuO", "space_group": "P2_1/c", "property": "relaxed structure and formation energy", "method": {"name": "r²SCAN+rVV10", "program": "our DFT code", "known_error": "On layered crystals in our tests, it missed measured formation enthalpies by 0.08 eV per atom and volumes by 1.9% on average. Its competing phases and elements may have used any of our builds. Put on one zero, their energies agreed within 0.13 meV per atom in nine of ten, but about one magnetic run in fifty ended in another state."}, "notes": ["A learned potential took the relaxation's first steps, and DFT finished it. No distortion of lower symmetry was looked for, except any that an order of spins or orbitals brings, so the crystal may be unstable against one.", "The values with spin–orbit coupling rest on a further run, with no atom moved. All the others leave it out. In our tests on six compounds, our DFT code and VASP differed by 0.01 eV per atom on average in the coupling's effect on the formation energy.", "The hull is built from a list of measured and predicted phases of these elements, in the same method. Most of those were relaxed by a learned potential and then loosely by DFT, which in a few left the potential's cell as it was.", "In our tests the cohesive energies of 22 transition metals missed by 0.4 eV per atom on average, and a compound carries its elements' errors in proportion.", "The formation energy is relative to fcc Au and O₂ molecules."], "caution": "Some of these results are doubtful; see the notes after them.", "structure": {"cell": {"a": 3.267, "b": 6.794, "c": 5.356, "beta": 102.6}, "sites": [["Au", "4e", 0.0267, 0.0708, 0.2834], ["O", "4e", 0.18, 0.1671, 0.933]], "relaxed_in": "r²SCAN+rVV10", "before_relaxation": {"source": "a calculated one from the Open Quantum Materials Database", "space_group": "P2_1/c", "cell": {"a": 3.237, "b": 6.895, "c": 5.434, "beta": 103.13}, "sites": [["Au", "4e", 0.027, 0.0711, 0.2837], ["O", "4e", 0.1814, 0.1669, 0.934]]}}, "values": {"formation_energy_eV_per_atom": -0.07, "energy_above_hull_meV_per_atom": 74, "cohesive_energy_eV_per_atom": 3.4, "band_gap_eV": 0.63, "gap_is_direct": true, "least_direct_gap_eV": 0.63, "density_g_per_cm3": 12.19, "volume_Å3_per_atom": 14.5, "magnetic_order": "none", "formation_energy_with_spin_orbit_eV_per_atom": -0.094, "band_gap_with_spin_orbit_eV": 0.62, "least_direct_gap_with_spin_orbit_eV": 0.62, "dimensions_of_bonding": 2, "is_polar": false, "nearest_neighbours_Å": {"Au–O": 1.97}, "neighbours": {"Au": "3 O (1 at 1.97, 1 at 2.02 and 1 at 2.15 Å) and 1 Au at 2.55 Å [AuO₃, flat, with angles of 82, 90 and 169°]", "O": "3 Au (1 at 1.97, 1 at 2.02 and 1 at 2.15 Å)"}, "lowest_mixture_of_other_formulas": [{"formula": "Au2O3", "space_group": "Fdd2", "share_of_atoms": 0.833, "formation_energy_eV_per_atom": -0.173, "structure_is_from": "the Materials Project"}, {"formula": "Au", "share_of_atoms": 0.167}], "energy_above_that_mixture_meV_per_atom": 74}, "notes_on_the_results": {"notes": ["With a gap as narrow as this crystal's, r²SCAN+rVV10 can put the wrong valley lowest, as it does in Ge.", "Through its 3 O, Au shares an edge with 1 Au, and corners with 4 Au (Au–O–Au 118 to 123°).", "The strongest bonds, judged by their lengths, form layers, and the shortest contact between those is Au–O at 3.06 Å.", "Another structure of this formula, one built by analogy with a form of AgO, in space group P2_1/c too but with its atoms arranged differently, lies 51 meV per atom below the crystal. That structure has a formation energy of −0.121 eV per atom and 14.4 Å³ per atom, and is listed with 8 atoms in its primitive cell. On its own mesh of k-points, that structure's gap is 0.3 eV in r²SCAN+rVV10 (a full calculation, which looks between those k-points, may find it up to 1 eV narrower, or closed).", "No moments survive from a start with parallel spins.", "The band gap is direct, at the zone-boundary point k = (0.5, 0, 0). Here k is in the reciprocal axes of the conventional cell.", "In our tests on compounds of Rh, Ir, Pd, Pt or Au with oxygen or a halogen, so narrow a gap in r²SCAN+rVV10 was typically 45 to 65% narrower than HSE06's, which may itself be too wide."]}, "run_times": {"relaxation_and_ground_state": ["The learned potential PET-MAD, first guess at the structure, which DFT may not use (8 atoms): 11 s on 4 vCPUs (Intel Xeon).", "Our DFT code, r²SCAN+rVV10 single point, 3 runs (8 atoms): from 15 s (108 k-points) to 32 s (384 k-points) on 4 vCPUs (Intel Xeon), summing to 63 s.", "Our DFT code, r²SCAN+rVV10 relaxation, 2 runs (8 atoms): 3 s (324 k-points, 2 steps) and 9 s (144 k-points, 10 steps) on 16 vCPUs.", "Our DFT code, r²SCAN+rVV10 single point with band energies (8 atoms, 216 k-points, bands at 312 k-points): 10 s on 16 vCPUs (Intel Xeon).", "Our DFT code, r²SCAN+rVV10 single point with band energies (8 atoms, 216 k-points, bands at 5 k-points): 21 s on 4 vCPUs (Intel Xeon).", "Our DFT code, r²SCAN+rVV10+SOC single point with band energies (8 atoms, 108 k-points, bands at 13 k-points): 8 s on 16 vCPUs (Intel Xeon).", "Together these used 14 vCPU-minutes."]}}